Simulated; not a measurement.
{"formula": "RbLaSe4", "space_group": "P4/nbm", "property": "orbital make-up of the electronic states", "method": {"name": "r²SCAN+rVV10, with Löwdin's projections of the states", "program": "our DFT code", "known_error": "In our tests on 61 crystals, our DFT code and VASP agreed within 0.05 eV on a centre and 1 point on a share nine times in ten, but another choice of orbitals often changes a share by 10 to 60% of itself, and typically moves a centre by 0.1 eV, or by 0.3 for an early metal's d and 0.7 for a metal's p."}, "notes": ["Our DFT code projects the states on free atoms' orbitals, made orthogonal by Löwdin's method, and our own script averages over energy, so counts and shares are approximate.", "A shell's centre is the mean energy of the middle 80% of its filled states, over all its element's atoms, and its marks are the means around their 10% and 90% points. Its count includes its share of the bonds, so a formally empty shell has one too.", "Energies are from the valence-band top, and states are counted down to −12 eV, or −17 for Rb 4p, La 5d and Se 4p. A shell may have gaps between its marks, so its centre is a mean and needn't be a level. Weight in a distant band can pull a mark far out, and the centre too.", "The shares of the highest filled and the lowest empty state are means over any states that are degenerate with them. Those within 0.3 eV can differ, since a flatter band nearby can outweigh that state.", "The rest of the states lies in shells that aren't named, such as most elements' outer s, or in no orbital, as between the atoms. Most metals' empty p shells aren't projected on, so their neighbours' counts and shares take in part of that weight.", "The d shell of La is wide enough to take in part of the neighbours' states, so its weight in the filled states can be too high.", "The f shell of La is empty in the free atom, so its count is mixed in from other states, and its weight in the filled states depends much on the projection.", "r²SCAN puts the empty f levels of La too low, so their share of the lowest empty states can be too high.", "These states are calculated without spin–orbit coupling, which would split Rb 4p and Se 4p.", "The remaining notes are on the crystal's structure and ground state.", "The gap in r²SCAN+rVV10 is typically 20 to 30% too narrow, by our tests."], "structure": {"origin_choice": 2, "cell": {"a": 6.439, "c": 8.632}, "sites": [["Rb", "2a", 0.25, 0.25, 0], ["La", "2b", 0.25, 0.25, 0.5], ["Se", "8m", 0.1185, 0.8815, 0.2887]], "relaxed_in": "r²SCAN+rVV10", "starting_structure": "a calculated one from the Open Quantum Materials Database"}, "values": {"filled_shells": {"Rb 4p": {"electrons_per_atom": 6.0, "centre_eV": -11.06, "lower_mark_eV": -11.5, "upper_mark_eV": -10.9}, "La 5d": {"electrons_per_atom": 1.8, "centre_eV": null, "lower_mark_eV": null, "upper_mark_eV": -1.0}, "La 4f": {"electrons_per_atom": 0.2, "centre_eV": -1.65, "lower_mark_eV": -4.4, "upper_mark_eV": -0.5}, "Se 4p": {"electrons_per_atom": 4.5, "centre_eV": -2.69, "lower_mark_eV": -5.4, "upper_mark_eV": -0.9}}, "shares_within_0.3_eV_of_the_valence_band_top_percent": {"Se 4p": 84, "La 4f": 8, "La 5d": 6, "the rest": 1}, "shares_within_0.3_eV_of_the_conduction_band_bottom_percent": {"Se 4p": 57, "La 5d": 22, "La 4f": 7, "the rest": 15}, "shares_of_the_highest_filled_state_percent": {"Se 4p": 85, "La 4f": 10, "La 5d": 5, "the rest": 1}, "shares_of_the_lowest_empty_state_percent": {"Se 4p": 53, "La 5d": 25, "La 4f": 4, "the rest": 18}}, "ground_state": {"method": "r²SCAN+rVV10", "program": "our DFT code", "energy_above_hull_meV_per_atom": 7, "magnetic_order": "none"}, "notes_on_the_results": {"notes": ["Part of La 5d lies far down, among the s bands, which pull its lower mark down to −11.9 eV, and can pull its centre too, which comes out at −3.36 eV, so neither is given as a value.", "The highest energy at which Rb 4p holds most of the states is −10.80 eV, and the next band begins 5.70 eV above that."]}, "run_times": {"this_property": ["Our DFT code, r²SCAN+rVV10 single point with density of states (12 atoms, 48 k-points, 567-point k-mesh for the density of states): 42 s on 16 vCPUs (Intel Xeon)."]}}